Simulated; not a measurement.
{"formula": "Sc6PtZn5", "space_group": "Cmmm", "property": "orbital make-up of the electronic states", "method": {"name": "r²SCAN, with Löwdin's projections of the states", "program": "our DFT code", "known_error": "In our tests on 61 crystals, our DFT code and VASP agreed within 0.05 eV on a centre and 1 point on a share nine times in ten, but another choice of orbitals often changes a share by 10 to 60% of itself, and typically moves a centre by 0.1 eV, or by 0.3 for an early metal's d and 0.7 for a metal's p."}, "notes": ["Our DFT code projects the states on free atoms' orbitals, made orthogonal by Löwdin's method, and our own script averages over energy, so counts and shares are approximate.", "A shell's centre is the mean energy of the middle 80% of its filled states, over all its element's atoms, and its marks are the means around their 10% and 90% points. Its count includes its share of the bonds, so a formally empty shell has one too.", "In our tests against measurement (in arXiv:1505.05245 and arXiv:2007.11150), r²SCAN put the d states of Zn and Cd 1.6 to 3.2 eV too high.", "Energies are from the Fermi level, and states are counted down to −12 eV, or −17 for Sc 3d and Zn 3d. A shell may have gaps between its marks, so its centre is a mean and needn't be a level. Weight in a distant band can pull a mark far out, and the centre too.", "Densities of states are of both spins, and are converged to about 5%, except beside narrow peaks and in dips. Those at the Fermi level are averaged over about 0.1 eV, so beside a steep edge they take in its tail.", "The rest of the states lies in shells that aren't named, such as most elements' outer s, or in no orbital, as between the atoms. Most metals' empty p shells aren't projected on, so their neighbours' counts and shares take in part of that weight.", "The d shell of Sc is wide enough to take in part of the neighbours' states, so its weight in the filled states and at the Fermi level can be too high.", "These states are calculated without spin–orbit coupling, which would split Pt 5d."], "structure": {"cell": {"a": 4.691, "b": 14.051, "c": 6.648}, "sites": [["Sc", "4k", 0, 0, 0.2455], ["Sc", "8n", 0, 0.3358, 0.2485], ["Pt", "2b", 0.5, 0, 0], ["Zn", "2c", 0.5, 0, 0.5], ["Zn", "4i", 0, 0.1717, 0], ["Zn", "4j", 0, 0.168, 0.5]], "relaxed_in": "r²SCAN", "starting_structure": "a calculated one from the Alexandria database"}, "values": {"filled_shells": {"Sc 3d": {"electrons_per_atom": 2.1, "centre_eV": -1.81, "lower_mark_eV": -4.8, "upper_mark_eV": -0.3}, "Pt 5d": {"electrons_per_atom": 9.0, "centre_eV": -3.86, "lower_mark_eV": -4.5, "upper_mark_eV": -2.9}, "Zn 3d": {"electrons_per_atom": 9.9, "centre_eV": -7.3, "lower_mark_eV": -7.5, "upper_mark_eV": -7.1}}, "states_at_the_fermi_level_per_eV_per_atom": 0.63, "mean_states_per_eV_per_atom_in_ranges_from_the_fermi_level": {"−1.5 to 0 eV": 0.63, "−0.3 to 0 eV": 0.59, "0 to 0.3 eV": 0.65, "0 to 1.5 eV": 0.87}, "shares_at_the_fermi_level_percent": {"Sc 3d": 73, "Pt 5d": 2, "Zn 3d": 1, "the rest": 24}, "states_at_the_fermi_level_per_eV_per_atom_of_its_element": {"Sc 3d": 0.93, "Pt 5d": 0.13, "Zn 3d": 0.017}}, "ground_state": {"method": "r²SCAN", "program": "our DFT code", "energy_above_hull_meV_per_atom": 0, "magnetic_order": "none"}, "notes_on_the_results": {"notes": ["Within 1.5 eV of the Fermi level the density of states, per eV and atom and averaged over about 0.1 eV, is highest (1.33) at +1.25 eV. Within 1.5 eV of the Fermi level it is lowest (0.52) at +0.55 eV."]}, "run_times": {"this_property": ["Our DFT code, r²SCAN single point with density of states (12 atoms, 384 k-points, 2,250-point k-mesh for the density of states): 44 s on 16 vCPUs (AMD EPYC)."]}}